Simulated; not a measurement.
{"formula": "HgTeO3", "space_group": "P-1", "property": "band gap under pressure", "method": {"name": "r²SCAN, from cells of slightly less and more volume with the shape and atoms relaxed, at 0 K", "program": "dft", "known_error": "In our tests of r²SCAN on nine mostly stiff crystals without moments, the gap's dE/d ln V was on average 1.0 eV from the measured one and its dE/dP 7 meV per GPa, though a soft crystal's error per GPa can be many times that."}, "notes": ["The slopes leave out spin–orbit coupling, which can change them.", "The remaining notes are on the crystal's structure and ground state.", "The gap in r²SCAN is typically 20 to 30% too narrow, by our tests."], "caution": "Some of these results are doubtful; see the notes after them.", "structure": {"cell": {"a": 6.229, "b": 7.403, "c": 7.597, "alpha": 93.35, "beta": 114.26, "gamma": 92.45}, "sites": [["Hg", "2i", 0.0497, 0.2213, 0.3432], ["Hg", "2i", 0.4324, 0.5615, 0.7324], ["Te", "2i", 0.0046, 0.3474, 0.8238], ["Te", "2i", 0.471, 0.0226, 0.7413], ["O", "2i", 0.2009, 0.5097, 0.362], ["O", "2i", 0.2023, 0.5449, 0.9841], ["O", "2i", 0.2207, 0.3228, 0.6954], ["O", "2i", 0.2523, 0.9598, 0.4854], ["O", "2i", 0.2655, 0.9448, 0.8521], ["O", "2i", 0.3652, 0.1966, 0.2215]], "relaxed_in": "r²SCAN", "starting_structure": "a calculated one from the Materials Project"}, "values": {"gap_slope_with_pressure_meV_per_GPa": -55.0, "gap_slope_with_log_volume_eV": 1.7, "least_direct_gap_slope_with_log_volume_eV": 0.4, "hydrostatic_bulk_modulus_GPa": 30.9}, "ground_state": {"method": "r²SCAN", "program": "dft", "energy_above_hull_meV_per_atom": 12, "band_gap_eV": 2.62, "band_gap_with_spin_orbit_eV": 2.59, "magnetic_order": "none"}, "notes_on_the_results": {"notes": ["With 2% less and more volume (steps of 0.02 in ln V), and the shape and atoms relaxed, the pressure changes by +0.67 and −0.57 GPa, which is a bulk modulus of 30.9 GPa. Each 1% of volume changes a by 0.32%, b by 0.31% and c by 0.47%, and the angles too.", "The r²SCAN gap changes by −33 meV when squeezed and by +35 meV when stretched, so dE/d ln V is 1.70 eV and dE/dP is −55.0 meV per GPa.", "The least direct gap changes by −6 meV when squeezed and by +9 meV when stretched, so its dE/d ln V is 0.40 eV and its dE/dP is −12.8 meV per GPa.", "A slope of under 1 eV in the volume is within the method's error, so even its sign is unsure.", "The remaining notes are on the crystal's structure and ground state.", "Only estimates put some other structures of this formula higher, so one may still be lower. They rest partly on a stored DFT result in the DFT code's r²SCAN+rVV10, shifted by a fit to the scale of the DFT code's r²SCAN, and partly on a structure that a learned potential relaxed, and DFT didn't."]}, "run_times": {"this_property": ["r²SCAN relaxation in a fixed cell, 11 runs (20 atoms, 144 k-points): from 17 s (1 step) to 81 s (8 steps) on 16 vCPUs (AMD EPYC), summing to 8.2 min.", "r²SCAN single point with band energies, 3 runs (20 atoms, 36 k-points): from 8 s (bands at 39 k-points) to 14 s (bands at 76 k-points) on 16 vCPUs (AMD EPYC), summing to 30 s.", "Together these used 2.3 vCPU-hours."]}}